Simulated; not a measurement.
{"formula": "SrCa2ZnSe4", "space_group": "Cmcm", "property": "electric field gradients and quadrupole couplings", "method": {"name": "r²SCAN+rVV10", "program": "dft", "known_error": "In our tests on 74 crystals, 83 quadrupole couplings of various elements lay typically 10% from the measured ones, and within 25% four times in five, though small ones can be far off."}, "notes": ["The gradients are for atoms at rest. Vzz is the tensor's principal value of largest size. A coupling is the size of eQVzz/h, for the isotope's tabulated quadrupole moment Q (Stone, IAEA, INDC(NDS)-0833, 2021). A site's number counts its element's sites in the structure's order.", "The remaining notes are on the crystal's structure and ground state.", "The gap in r²SCAN+rVV10 is typically 20 to 30% too narrow, by our tests."], "caution": "Some of these results are doubtful; see the notes after them.", "structure": {"cell": {"a": 4.128, "b": 13.874, "c": 14.477}, "sites": [["Sr", "4c", 0, 0.1176, 0.25], ["Ca", "8f", 0, 0.3697, 0.0544], ["Zn", "4c", 0, 0.8434, 0.25], ["Se", "4a", 0, 0, 0], ["Se", "4c", 0, 0.445, 0.25], ["Se", "8f", 0, 0.2695, 0.6224]], "relaxed_in": "r²SCAN+rVV10", "starting_structure": "a calculated one from the Alexandria database"}, "values": {"sites": {"Sr": {"Vzz_1e21_V_per_m2": -2.56, "asymmetry": 0.08, "isotope": "87Sr", "quadrupole_coupling_size_MHz": 18.9, "highest_NQR_line_MHz": 3.15}, "Ca": {"Vzz_1e21_V_per_m2": 1.54, "asymmetry": 0.04, "isotope": "43Ca", "quadrupole_coupling_size_MHz": 1.52, "highest_NQR_line_MHz": 0.325}, "Zn": {"Vzz_1e21_V_per_m2": -1.51, "asymmetry": 0.95, "Vzz_axis": "along c", "isotope": "67Zn", "quadrupole_coupling_size_MHz": 4.47, "highest_NQR_line_MHz": 1.19}, "Se1": {"Vzz_1e21_V_per_m2": 4.87, "asymmetry": 0.2}, "Se2": {"Vzz_1e21_V_per_m2": 15.2, "asymmetry": 0.95}, "Se3": {"Vzz_1e21_V_per_m2": 12.1, "asymmetry": 0.05}}}, "ground_state": {"method": "r²SCAN+rVV10", "program": "dft", "energy_above_hull_meV_per_atom": 68, "magnetic_order": "none"}, "notes_on_the_results": {"notes": ["Where the asymmetry is near 1, Vzz's sign and axis say little."]}, "run_times": {"this_property": ["r²SCAN+rVV10 single point with electric field gradients (16 atoms, 96 k-points): 16 s on 16 vCPUs (AMD EPYC)."]}}